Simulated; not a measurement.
{"formula": "Cd2As3I", "space_group": "C2/c", "property": "Seebeck coefficient against doping and temperature", "of": {"carriers": "holes"}, "method": {"name": "Boltzmann equation at a constant relaxation time, on HSE06's bands with spin–orbit coupling, as our own script fitted them to its levels and r²SCAN's", "program": "The DFT code and BoltzTraP2 26.3.1", "known_error": "In our only tests with gaps over 1 eV in r²SCAN, on three oxides and TiCoSb, whose gaps reach 2.2 eV, it fell short of all 14 measured coefficients, typically by a third."}, "notes": ["BoltzTraP2 interpolated the bands from 482 k-points that symmetry leaves distinct, and misses further points near the edges by about 1 meV.", "Each mass is that of one parabolic band with as many holes and the same conductivity or Seebeck coefficient.", "The values without an axis are for grains of all orientations side by side. In so low a symmetry the axes are the conductivity's principal ones, which are found anew at each doping and temperature.", "While one sign of carrier conducts, the coefficient depends on how the relaxation time changes with energy, and not on its length. The second set of values has scattering in proportion to the density of states, which in doped crystals missed measurements by more, nearly always falling short, and sometimes had the wrong sign.", "Doping only moves the Fermi level in the static crystal's bands, which is crude at 10²¹ per cm³. Phonon drag and polarons are left out, and whether the crystal can be so doped or so heated isn't calculated.", "The remaining notes are on the crystal's structure and ground state.", "The gap in r²SCAN+rVV10 is typically 20 to 30% too narrow, by our tests."], "values": {"net_doping_per_cm3": [1e+18, 1e+19, 1e+20, 1e+21], "seebeck_coefficient_microvolt_per_K": {"300 K": [497, 303, 142, 76], "600 K": [638, 441, 257, 115], "900 K": [705, 508, 315, 137]}, "seebeck_coefficient_with_scattering_by_density_of_states_microvolt_per_K": {"300 K": [423, 230, 63, 42], "600 K": [534, 337, 152, 64], "900 K": [607, 412, 222, 86]}, "seebeck_coefficient_by_axis_microvolt_per_K": {"best conducting": {"300 K": [501, 306, 143, 77], "600 K": [640, 443, 259, 118], "900 K": [707, 510, 316, 138]}, "second": {"300 K": [492, 299, 140, 81], "600 K": [642, 445, 263, 122], "900 K": [713, 516, 323, 145]}, "third": {"300 K": [494, 300, 139, 62], "600 K": [626, 430, 245, 96], "900 K": [687, 491, 297, 118]}}, "conductivity_over_relaxation_time_1e18_per_ohm_m_s": {"300 K": [0.044, 0.43, 3.8, 24], "600 K": [0.032, 0.32, 3.0, 23], "900 K": [0.026, 0.26, 2.5, 21]}, "conductivity_over_relaxation_time_by_axis_1e18_per_ohm_m_s": {"best conducting": {"300 K": [0.07, 0.69, 6.2, 39], "600 K": [0.052, 0.52, 4.9, 38], "900 K": [0.043, 0.43, 4.1, 35]}, "second": {"300 K": [0.035, 0.35, 2.9, 20], "600 K": [0.026, 0.25, 2.4, 19], "900 K": [0.021, 0.21, 2.1, 18]}, "third": {"300 K": [0.026, 0.26, 2.2, 13], "600 K": [0.018, 0.18, 1.7, 12], "900 K": [0.014, 0.14, 1.3, 10]}}, "undoped_seebeck_coefficient_microvolt_per_K": {"900 K": -484}, "undoped_seebeck_coefficient_with_scattering_by_density_of_states_microvolt_per_K": {"900 K": -766}, "undoped_seebeck_coefficient_by_axis_microvolt_per_K": {"best conducting": {"900 K": -446}, "second": {"900 K": -691}, "third": {"900 K": -255}}, "undoped_conductivity_over_relaxation_time_1e18_per_ohm_m_s": {"900 K": 0.0012}, "undoped_conductivity_over_relaxation_time_by_axis_1e18_per_ohm_m_s": {"best conducting": {"900 K": 0.0017}, "second": {"900 K": 0.0012}, "third": {"900 K": 0.00081}}, "undoped_carriers_of_each_sign_per_cm3": {"900 K": 1.1e+16}, "fermi_level_below_the_valence_band_top_eV": {"300 K": [-0.08, -0.02, 0.06, 0.19], "600 K": [-0.24, -0.12, 0.01, 0.18], "900 K": [-0.43, -0.25, -0.07, 0.15]}, "conductivity_mass_in_electron_masses": {"300 K": [0.64, 0.65, 0.74, 1.2], "600 K": [0.88, 0.89, 0.94, 1.2], "900 K": [1.1, 1.1, 1.1, 1.3]}, "seebeck_mass_in_electron_masses": {"300 K": [1.0, 1.0, 1.2, 2.6], "600 K": [1.5, 1.5, 1.7, 2.1], "900 K": [1.7, 1.7, 1.8, 1.8]}, "highest_power_factor_over_relaxation_time_1e10_W_per_m_K2_s": {"300 K": 14, "600 K": 32, "900 K": 42}, "doping_at_that_power_factor_per_cm3": {"300 K": 9e+20, "600 K": 7e+20, "900 K": 7e+20}, "seebeck_coefficient_at_that_power_factor_microvolt_per_K": {"300 K": 81, "600 K": 134, "900 K": 166}, "with_a_coefficient_of_at_least_100_microvolt_per_K": {"highest_power_factor_over_relaxation_time_1e10_W_per_m_K2_s": {"300 K": 11}, "doping_at_that_power_factor_per_cm3": {"300 K": 4e+20}, "seebeck_coefficient_at_that_power_factor_microvolt_per_K": {"300 K": 101}}, "gap_of_these_bands_eV": 1.44}, "structure": {"cell": {"a": 8.469, "b": 9.619, "c": 7.98, "beta": 100.77}, "sites": [["Cd", "8f", 0.2452, 0.1444, 0.2917], ["As", "4e", 0, 0.7903, 0.25], ["As", "8f", 0.1242, 0.0476, 0.9703], ["I", "4e", 0, 0.3733, 0.25]], "relaxed_in": "r²SCAN+rVV10", "starting_structure": "a measured one from the Crystallography Open Database"}, "ground_state": {"method": "r²SCAN+rVV10", "program": "dft", "energy_above_hull_meV_per_atom": 0, "magnetic_order": "none"}, "notes_on_the_results": {"notes": ["The bands are r²SCAN's, corrected by a fit to HSE06's own levels at 38 k-points. Near the edges the fit misses a point that is left out of it by about 2 meV, on average.", "The bands have a gap of 1.44 eV, against a gap of 1.12 eV in r²SCAN with spin–orbit coupling.", "Within 0.3 eV of their top, the valence bands have maxima at a point near k = (0.77, 0, −0.19) (2 valleys) and at Γ (one valley, 0.18 eV lower). Here k is in the reciprocal axes of the conventional cell. Valleys with a barrier of under 15 meV between them count as one.", "The undoped values hang on the gap, and the coefficient above all on the assumption that electrons and holes have the same relaxation time. At 900 K they hold only for a perfect crystal, since a real one's defects can outnumber so few carriers. At 300 and 600 K the gap is too wide for the sums to give them.", "The highest power factor is sought among the dopings of 10¹⁷ to 10²¹ per cm³ that give the coefficient the carriers' own sign, and leave the Fermi level within 0.5 eV of the gap. At 300 K its coefficient is under 100 μV/K in size, so the carriers' own conduction of heat would leave a poor thermoelectric."]}, "run_times": {"this_property": ["r²SCAN single point, 2 runs (12 atoms): 10 s (32 k-points) and 28 s (147 k-points) on 4 vCPUs (AMD EPYC).", "r²SCAN single point with band energies, 3 runs (12 atoms, 32 k-points): from 7 s (bands at 54 k-points) to 16 s (bands at 86 k-points) on 16 vCPUs (AMD EPYC), summing to 33 s.", "r²SCAN+SOC single point with band energies, 10 runs (12 atoms, 32 k-points): from 10 s (bands at 13 k-points) to 74 s (bands at 65 k-points) on 16 vCPUs, summing to 6.5 min.", "Gaussian-process model of a hybrid's correction to the bands, 3 runs: 1 to 2 s each on 4 vCPUs (Intel Xeon), summing to 5 s.", "HSE06+SOC single point with band energies, 5 runs (12 atoms, 18 k-points, bands at 6 k-points, light settings): 51 s to 2.1 min each on 32 vCPUs, summing to 7.5 min.", "BoltzTraP2, band interpolation and Boltzmann transport (12 atoms, 8 bands, 482 irreducible k-points): 4 s on 4 vCPUs (Intel Xeon).", "BoltzTraP2, band interpolation and search for valleys (12 atoms, 8 bands, 482 irreducible k-points): 3 s on 4 vCPUs (Intel Xeon).", "Together these used 5.9 vCPU-hours."]}}